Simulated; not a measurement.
{"formula": "ScTiCo2", "space_group": "P4/mmm", "property": "magnetic moments under pressure", "method": {"name": "r²SCAN, from cells of slightly less and more volume with the shape and atoms relaxed, at 0 K", "program": "dft", "known_error": "In our tests of r²SCAN on three strongly magnetic metals, the net moment's fall with pressure was within 12% of the measured one in two of them, but three times too small in YFe₂, and in 29 crystals whose d ln m/d ln V was 1 or more, another meta-GGA found no magnetic order in half, and typically differed by a factor of two in the rest."}, "notes": ["The remaining notes are on the crystal's structure and ground state.", "r²SCAN can give a metal moments that are too large, or that the real one lacks, and can choose the wrong order."], "caution": "The crystal's structure or ground state is in some doubt; see the notes after the results.", "structure": {"cell": {"a": 3.047, "c": 6.197}, "sites": [["Sc", "1a", 0, 0, 0], ["Ti", "1b", 0, 0, 0.5], ["Co", "2h", 0.5, 0.5, 0.2728]], "relaxed_in": "r²SCAN", "starting_structure": "a calculated one from the Open Quantum Materials Database"}, "values": {"log_moment_slope_with_log_volume": 1.91, "hydrostatic_bulk_modulus_GPa": 129}, "ground_state": {"method": "r²SCAN", "program": "dft", "energy_above_hull_meV_per_atom": 0, "magnetic_order": "ferromagnetic"}, "notes_on_the_results": {"notes": ["With 2% less and more volume (steps of 0.02 in ln V), and the shape and atoms relaxed, in the same magnetic order, the pressure changes by +2.71 and −2.47 GPa, which is a bulk modulus of 129 GPa. Each 1% of volume changes a by 0.33% and c by 0.33%.", "The integral of the spin density's size, which is 1.01 μB per atom, changes by −3.79% when squeezed and by +3.85% when stretched, so d ln m/d ln V is 1.91. The net moment changes by +0.004 and −0.006 μB per formula unit.", "The remaining notes are on the crystal's structure and ground state.", "Learned potentials relaxed some other structures of this formula and put them higher, and DFT didn't calculate them, so one may still be lower."]}, "run_times": {"this_property": ["r²SCAN relaxation in a fixed cell, 5 runs (4 atoms, 3,584 k-points, spin-polarised): from 9 s (1 step) to 18 s (3 steps) on 16 vCPUs, summing to 65 s."]}}